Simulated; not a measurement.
{"formula": "Ag2O", "space_group": "Pn-3m", "property": "Seebeck coefficient against doping and temperature", "of": {"carriers": "electrons"}, "method": {"name": "Boltzmann equation at a constant relaxation time, on r²SCAN's bands with spin–orbit coupling", "program": "The DFT code and BoltzTraP2 26.3.1", "known_error": "In our tests on six undoped semimetals at 300 K, it had the wrong sign in four, and missed the measured coefficients by 9 to 177 μV/K. In later tests with the DFT code on ScAs and WSi₂, whose bands overlap by over 1 eV, it had the right signs, and missed their small coefficients by up to 7 μV/K. In our tests on 18 doped crystals with gaps under 1 eV in r²SCAN, it missed 76 measured coefficients by 24 μV/K in the median, and nine in ten by under 100."}, "notes": ["BoltzTraP2 interpolated the bands from 47 k-points that symmetry leaves distinct, and misses further points near the edges by about 1 meV.", "The undoped values hang on the gap, and the coefficient above all on the assumption that electrons and holes have the same relaxation time.", "Each mass is that of one parabolic band with as many electrons and the same conductivity or Seebeck coefficient. Those are of the electrons alone, and count the undoped crystal's own among them.", "While one sign of carrier conducts, the coefficient depends on how the relaxation time changes with energy, and not on its length. The second set of values has scattering in proportion to the density of states, which in doped crystals missed measurements by more, nearly always falling short, and sometimes had the wrong sign.", "The highest power factor is sought among the dopings of 10¹⁷ to 10²¹ per cm³ that give the coefficient the carriers' own sign, and leave the Fermi level within 0.5 eV of the gap.", "Doping only moves the Fermi level in the static crystal's bands, which is crude at 10²¹ per cm³. Phonon drag and polarons are left out, and whether the crystal can be so doped or so heated isn't calculated.", "The remaining notes are on the crystal's structure and ground state.", "r²SCAN puts Cu's and Ag's filled d levels too high, so such a compound's gap is typically 0.8 to 1.5 eV too narrow, and can close."], "caution": "Some of these results are doubtful; see the notes after them.", "structure": {"origin_choice": 2, "cell": {"a": 4.757}, "sites": [["Ag", "4b", 0, 0, 0], ["O", "2a", 0.25, 0.25, 0.25]], "relaxed_in": "r²SCAN", "starting_structure": "a measured one from the Crystallography Open Database"}, "values": {"net_doping_per_cm3": [1e+18, 1e+19, 1e+20, 1e+21], "seebeck_coefficient_microvolt_per_K": {"300 K": [-146, -210, -72, null], "600 K": [-79, -131, -127, null], "900 K": [-65, -84, -142, null]}, "seebeck_coefficient_with_scattering_by_density_of_states_microvolt_per_K": {"300 K": [-171, -170, -47, null], "600 K": [-149, -158, -91, null], "900 K": [-146, -146, -116, null]}, "conductivity_over_relaxation_time_1e18_per_ohm_m_s": {"300 K": [0.15, 0.54, 5.1, null], "600 K": [1.0, 1.2, 5.0, null], "900 K": [2.8, 2.9, 5.5, null]}, "undoped_seebeck_coefficient_microvolt_per_K": {"300 K": -65, "600 K": -72, "900 K": -63}, "undoped_seebeck_coefficient_with_scattering_by_density_of_states_microvolt_per_K": {"300 K": -123, "600 K": -147, "900 K": -146}, "undoped_conductivity_over_relaxation_time_1e18_per_ohm_m_s": {"300 K": 0.13, "600 K": 1.0, "900 K": 2.8}, "undoped_carriers_of_each_sign_per_cm3": {"300 K": 1.5e+18, "600 K": 1.4e+19, "900 K": 4e+19}, "fermi_level_above_the_conduction_band_bottom_eV": {"300 K": [-0.04, 0.01, 0.14, null], "600 K": [-0.03, -0.01, 0.13, null], "900 K": [0.0, 0.01, 0.11, null]}, "conductivity_mass_in_electron_masses": {"300 K": [0.54, 0.54, 0.56, null], "600 K": [0.55, 0.55, 0.57, null], "900 K": [0.57, 0.57, 0.58, null]}, "seebeck_mass_in_electron_masses": {"300 K": [0.53, 0.53, 0.54, null], "600 K": [0.53, 0.53, 0.54, null], "900 K": [0.54, 0.54, 0.54, null]}, "highest_power_factor_over_relaxation_time_1e10_W_per_m_K2_s": {"300 K": 3.0, "600 K": 8.1, "900 K": 14}, "doping_at_that_power_factor_per_cm3": {"300 K": 3e+19, "600 K": 1e+20, "900 K": 3e+20}, "seebeck_coefficient_at_that_power_factor_microvolt_per_K": {"300 K": -130, "600 K": -116, "900 K": -107}, "gap_of_these_bands_eV": 0.1}, "ground_state": {"method": "r²SCAN", "program": "dft", "energy_above_hull_meV_per_atom": 0, "magnetic_order": "none"}, "notes_on_the_results": {"notes": ["The undoped crystal's own electrons and holes change the coefficient by 10 μV/K or more up to 10¹⁹ per cm³ at 300 K, up to 10¹⁹ at 600 K and up to 10²⁰ at 900 K, and the second set's often at heavier doping and lower temperature too. Those values hang on the gap, and on giving electrons and holes the same relaxation time. r²SCAN usually makes a gap too narrow. HSE06 gives these bands a gap of 0.99 eV.", "The bands have a gap of 0.10 eV, against a gap of 0.24 eV without spin–orbit coupling. A narrow gap or an overlap can change much with the method, and these results with it.", "Within 0.3 eV of their bottom, the conduction bands have minima at Γ (one valley).", "A null Seebeck coefficient at one doping is where the Fermi level would lie over 0.5 eV beyond the gap, which wasn't calculated."]}, "run_times": {"this_property": ["r²SCAN+SOC single point with band energies, 3 runs (6 atoms, 256 k-points): from 9 s (bands at 8 k-points) to 14 s (bands at 31 k-points) on 4 vCPUs (AMD EPYC), summing to 36 s.", "BoltzTraP2, band interpolation and Boltzmann transport (6 atoms, 4 bands, 47 irreducible k-points): 5 s on 4 vCPUs (Intel Xeon).", "BoltzTraP2, band interpolation and search for valleys (6 atoms, 4 bands, 47 irreducible k-points): 3 s on 4 vCPUs (Intel Xeon).", "Together these used 2.9 vCPU-minutes."]}}